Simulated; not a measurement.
{"formula": "Ba3Lu4O9", "space_group": "R3", "property": "self-trapping of a carrier as a small polaron", "of": {"carrier": "electron"}, "method": {"name": "r²SCAN supercell at one k-point, searched from several distortions in PBEsol, with the carrier's self-interaction avoided by taking its energy from an orbital of the distorted, neutral cell and its forces from a run with a twentieth of it", "program": "VASP 6.6.1, with our DFT code for the permittivities", "known_error": "In 34 cases in oxides and halides, of which only three were free holes, it agreed with measurement on whether a carrier traps itself."}, "notes": ["Only a few of the crystal's bonds and sites were distorted, so a trap elsewhere isn't ruled out.", "The remaining notes are on the crystal's structure and ground state.", "The gap in r²SCAN is typically 20 to 30% too narrow, by our tests."], "values": {"trapping_energy_eV": 0.0}, "structure": {"cell": {"a": 5.999, "c": 24.866}, "sites": [["Ba", "3a", 0, 0, 0], ["Ba", "3a", 0, 0, 0.1617], ["Ba", "3a", 0, 0, 0.5829], ["Lu", "3a", 0, 0, 0.2987], ["Lu", "3a", 0, 0, 0.4233], ["Lu", "3a", 0, 0, 0.7373], ["Lu", "3a", 0, 0, 0.8623], ["O", "9b", 0.0009, 0.5412, 0.5808], ["O", "9b", 0.0137, 0.443, 0.0247], ["O", "9b", 0.1134, 0.7646, 0.4683]], "relaxed_in": "r²SCAN", "starting_structure": "a calculated one from the Materials Project"}, "ground_state": {"method": "r²SCAN", "program": "our DFT code", "energy_above_hull_meV_per_atom": 0, "magnetic_order": "none"}, "notes_on_the_results": {"notes": ["The supercell has 64 atoms, and its images lie 10.8 Å apart. In that cell, at one mean-value k-point, away from Γ, VASP relaxed five starting distortions with PBEsol, in which none bound the electron, and then the likeliest of them with r²SCAN. In r²SCAN, at that k-point, the undistorted cell's lowest empty orbital is 60% on Ba, 22% on O and 18% on Lu, counting only what lies within spheres about the atoms, which would miss much of it if it is s-like.", "No self-trapped electron was found. From the likeliest starting structure it spread too far to count as localised in both functionals, even when the forces that it exerts on the atoms were artificially increased. So the trapping energy is given as 0. A large polaron, wider than the cell, isn't ruled out.", "A starting distortion around a single atom was calculated for Ba and Lu, and for no other element. A lower state may have been missed, since the starting structures covered two of the three sites of Ba and two of the four sites of Lu."]}, "run_times": {"this_property": ["Our DFT code, r²SCAN single point (16 atoms, 49 k-points): 20 s on 4 vCPUs (Intel Xeon Platinum 8124M).", "Our DFT code, r²SCAN DFPT Γ-point phonons, permittivity and Born charges with their ground state (16 atoms, 49 k-points, further k-points of its own for the field's response): 44 s on 16 vCPUs (AMD EPYC).", "pydefect, finite-size charge corrections, 4 runs: 3 to 4 s each on 4 vCPUs (Intel Xeon), summing to 15 s."]}}